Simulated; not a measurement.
{"formula": "CuPdSe2", "space_group": "P-1", "property": "Bader charges", "method": {"name": "r²SCAN, with Bader's analysis of the density", "program": "our DFT code", "known_error": "In our tests on over 100 crystals, our DFT code's and VASP's mean charges of an element differed by 0.01 e in the median, and by about 0.3 e at most, in perchlorates, where our DFT code's match a calculation with all the electrons."}, "notes": ["Sites are numbered by element in the order of the structure's list, and are given only where an element's atoms differ by 0.05 e or more.", "A Bader charge is not an oxidation state: in a salt it's usually smaller, and in an alloy it also counts how the atoms share the space.", "Our own script averages the atoms' charges, and gives any maximum of the density on a bond between two like atoms of a non-metal or metalloid to those atoms.", "Electrons between the atoms, as in an electride, count as an atom's unless the density has a maximum there."], "structure": {"cell": {"a": 5.196, "b": 5.699, "c": 6.122, "alpha": 84.51, "beta": 68.6, "gamma": 82.19}, "sites": [["Cu", "2i", 0.2089, 0.119, 0.5136], ["Pd", "1a", 0, 0, 0], ["Pd", "1h", 0.5, 0.5, 0.5], ["Se", "2i", 0.0268, 0.692, 0.7304], ["Se", "2i", 0.4496, 0.148, 0.7691]], "relaxed_in": "r²SCAN", "starting_structure": "a calculated one from the Alexandria database"}, "values": {"mean_charges_e": {"Cu": 0.47, "Pd": 0.16, "Se": -0.31}, "charges_of_unlike_sites_e": {"Se1": -0.34, "Se2": -0.29}, "mean_basin_volumes_Å3": {"Cu": 13.0, "Pd": 20.0, "Se": 25.2}}, "ground_state": {"method": "r²SCAN", "program": "our DFT code", "energy_above_hull_meV_per_atom": 114, "magnetic_order": "none"}, "run_times": {"this_property": ["Our DFT code, r²SCAN single point with Bader charges (8 atoms, 560 k-points): 40 s on 16 vCPUs (Intel Xeon)."]}}